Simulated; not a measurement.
{"fragment": "Cl", "formula": "Cl", "covered_by": "Cl*, 10 in the cell, or 7.3 a nm²", "face": "C54-TiSi₂(111)", "about": "Part of a network of reactions for the thermal atomic layer deposition of TiSi2 on itself. The slab was cut from the crystal at rev-vdW-DF2's lattice (a = 4.805, b = 8.267, c = 8.541 Å), and is 6.9 Å thick, with its lowest 42% of atoms held and Si outermost. In rev-vdW-DF2 it had the lowest surface energy of 26 endings of 9 low-index faces that aren't polar, each in its smallest cell, at chemical potentials midway between those of the film's equilibria with its two neighbouring solids. In rev-vdW-DF2's tests of this slab with Cl, CO and an adatom, a finer k-mesh than the energies' moved an energy of adsorption by up to 0.01 eV (1.1%), a wider cell (where the site was the same) by 0.006 eV (0.5%), and more held layers by 0.04 eV (3.5%), where the percentages are of those energies' mean size. The film is taken to be this form of the crystal, though it may grow in another, or be amorphous.", "method": "Plane-wave PAW DFT in our DFT code. rev-vdW-DF2 made the structures and vibrations, from starts that learned potentials proposed, and r²SCAN+rVV10, optB88-vdW and RPBE are single points on those structures. optB88-vdW is close kin to rev-vdW-DF2, so their agreement shows little. RPBE has no dispersion, so it binds large fragments too weakly, to the slab and to each other. A star marks what is adsorbed. Energies are electronic, with no zero-point energy unless they say so. PET-MAD ran with D3 dispersion. The slab is Ti24Si48, with its lowest 30 atoms held, in a cell of 1.36 nm² by 22.5 Å, with a dipole correction. Its k-mesh is 2×2 shifted for structures and 3×3 for energies, which are extrapolated from a Gaussian smearing of 0.2 eV. Each energy had a search for lower electronic states. rev-vdW-DF2's also tested for a magnet, and the other methods have spin only where it found one. In a bond or a structure the slab's atoms are marked (s) and the layer's (l), and z is from the slab's highest atom under the layer alone. Atoms count as bonded within 1.22 times the sum of their covalent radii plus 0.1 Å, and hollows of different stacking aren't told apart. Wavenumbers are with the slab held still, so by the reduced mass the stretch of a bond to one of its atoms is too low, by up to about half where that atom is much the lighter. The layer is held still too, so the stretch of a heavy atom's bond to one of its light atoms can be several times too low. The layer's copies are spectators, and whatever the equation names is added to them. Every structure has that same count, which stay whole on the slab but are arranged anew, and its energy is taken against the layer alone, as its own search arranged it, which needn't be the lowest way. What is added can squeeze the spectators into the rest of a small cell, which can cost more than on a wide face at this coverage. Only a metal atom that is added, bare or in a complex, may bond to spectators, and not if one of its ligands is their like. Any other bond to one counts as another species, and so as another step. Whether such a layer would form, or last at a process's temperature, isn't tested here.", "the_layer_alone_in_rev-vdW-DF2": {"copies_by_their_bonds": {"Cl to 1 Si and 1 Ti": 5, "Cl to 1 Si": 4, "Cl to 1 Si and 2 Ti": 1}, "it_rebuilds_the_face": "It moves atoms of the slab by up to about 1.2 Å."}, "known_errors": ["Against 9 binding energies of H, O and small molecules on Ru, Rh and Ir, derived from measurements, the mean absolute error was 0.33 eV (29% of the mean size) in rev-vdW-DF2, 0.49 (43%) in r²SCAN+rVV10, 0.33 (29%) in optB88-vdW and 0.29 (25%) in RPBE. In rev-vdW-DF2, all of them were too strong. RPBE's error is mostly that of NH₃ and two alkanes, which it binds too weakly or not at all. In rev-vdW-DF2, 7 differences between them of over 0.2 eV (0.61 on average) were 25% off, and 100% had the right sign. So rev-vdW-DF2 missed our pass mark (0.2 eV and 25%, with differences under 50% off and 85% right in sign). Trends between faces are barely tested. No measured case had a halogen, a precursor or a large ligand, or was on Mo or a compound.", "That check is of clean faces. Among spectators only two values were checked, water's binding among O on Ru and CO's barrier to burning among O on Rh (with 0.44 of a layer, against the measured 0.5), and the mean absolute error was 0.18 eV (20% of the mean size) in rev-vdW-DF2, 0.33 (37%) in r²SCAN+rVV10, 0.18 (21%) in optB88-vdW and 0.27 (30%) in RPBE. These are too few for a pass.", "A lower arrangement may exist. A fragment that is no step's reactant has seldom had such a start.", "Of 161 random states and tops on covered faces, a search twice as long from another seed found one lower by over 0.1 eV for 29 (18%), by 1.12 eV at most, and only a higher one for 25. It found one for 1 of the 2 that had none.", "In 14 random cases with no spin in the narrower cells, VASP's r²SCAN+rVV10 gave the saddles' heights over their two ends within 0.008 eV of this program's on average (1.0% of their mean size), and 0.04 eV at worst."], "search": "The learned potential PET-MAD relaxed 68 starts, and then 48 changes to the lowest. Some were set aside, as one of the slab's atoms left its site (7 starts). Another learned potential relaxed the lowest again. DFT relaxed 5 of the proposed structures.", "reaction": "Cl(g) → Cl*", "its_energy_eV": {"covered": {"rev-vdW-DF2": -3.24, "r²SCAN+rVV10": -3.28, "optB88-vdW": -3.17, "RPBE": -2.41, "range": "0.87 eV, 29% of their mean size (0.11 eV without RPBE)", "signs": "agree"}, "clean": {"rev-vdW-DF2": -3.3, "r²SCAN+rVV10": -3.32, "optB88-vdW": -3.25, "RPBE": -2.87}}, "rise_from_the_clean_face_eV": {"rev-vdW-DF2": 0.05, "r²SCAN+rVV10": 0.03, "optB88-vdW": 0.08, "RPBE": 0.46, "range": "0.43 eV, 277% of their mean size (0.05 eV without RPBE)", "signs": "too near zero to tell"}, "in_rev-vdW-DF2": {"bonded": "Cl to 1 Si", "bonded_on_the_clean_face": "Cl to 1 Si and 1 Ti", "bonds_to_the_slab_Å": {"Cl1–Si(s)": [2.09]}, "bader_charge_e": -0.71, "work_function_eV": {"the_layer_alone": 5.39, "with_it": 5.4}, "to_the_nearest_spectators_Å": ["Cl1–Cl(l) 3.22", "Cl1–Cl(l) 3.45", "Cl1–Cl(l) 3.56"], "structure_Å": "Cl1 0.00 0.00 1.84; Si(s) -0.68 0.29 -0.12; Cl(l) -1.25 2.52 0.29; Cl(l) 2.69 -1.94 0.88; Cl(l) -2.77 -2.12 1.11"}, "doubts": ["Some of these results are doubtful; see the notes after them."], "notes_on_the_results": {"doubts": ["Cl*, with the layer, moves an atom of the slab by about 1.45 Å, so it doesn't simply lie on the face as that was cut.", "In rev-vdW-DF2 2 of 5 starts of Cl* didn't stay as they were. The lowest of those moved an atom of the surface by 1.9 Å, 0.11 eV below the given state, which may be short-lived."]}, "run_times": ["a search for a fragment's layers with the learned potential PET-MAD (96 atoms): 2,036 s on 16 vCPUs (AMD EPYC).", "anneals by molecular dynamics, and relaxations with a learned potential, and not DFT (82 atoms): 142 s on one shared H100.", "relaxations with a learned potential, and not DFT, 2 runs (82 to 83 atoms): 2 s each on one shared H100.", "rev-vdW-DF2 relaxation of a slab in our DFT code, 10 runs (82 to 83 atoms): 42 to 113 s each on 16 vCPUs (AMD EPYC, Intel Xeon).", "rev-vdW-DF2 single point on a slab in our DFT code, with a search for lower electronic states, 3 runs (82 to 83 atoms): 47 to 240 s each on 16 vCPUs (AMD EPYC, Intel Xeon).", "a search for a fragment's poses with the learned potential PET-MAD (73 atoms): 40 s on 16 vCPUs (AMD EPYC).", "a search for a fragment's poses among spectators with the learned potential PET-MAD (83 atoms): 469 s on 16 vCPUs (Intel Xeon).", "r²SCAN+rVV10 single point on a slab in our DFT code, with a search for lower electronic states, 2 runs (82 to 83 atoms): 152 to 159 s each on 16 vCPUs (AMD EPYC, Intel Xeon).", "optB88-vdW single point on a slab in our DFT code, with a search for lower electronic states, 2 runs (82 to 83 atoms): 33 to 47 s each on 16 vCPUs (AMD EPYC).", "RPBE single point on a slab in our DFT code, with a search for lower electronic states, 2 runs (82 to 83 atoms): 38 to 88 s each on 16 vCPUs (AMD EPYC, Intel Xeon).", "rev-vdW-DF2 force constants of an adsorbate by finite differences in our DFT code (83 atoms): 119 s on 16 vCPUs (Intel Xeon)."]}